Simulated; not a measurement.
{"material": "amorphous SiO₂/largely crystalline HfO₂ with an oxide layer of 50% Ga and 50% Zr", "family": "dipole layers between amorphous silica and largely crystalline hafnia", "design": {"dopant": "Zr", "codopant": "Ga", "share": 50}, "added_cations_1e14_per_cm2": {"Ga": 3.63, "Zr": 3.63}, "method": "Learned potentials made this structure. NEP89 quenched the two films, and PET-MAD relaxed them, and then, with every mass set to 25 u, melted the middle of the stack at 5000 K, held it at 3200 K for 4.5 ps, cooled it to 1400 K in 9 ps and then to 100 K, and relaxed it. r²SCAN at 500 eV (PAW, Γ point, dipole correction) then relaxed it for up to 12 steps, towards 0.12 eV/Å. Atoms tagged 0 stayed where the potentials put them, and those tagged 2 moved as one body. The undoped stacks' and crystalline oxides' values were calculated beforehand in the DFT code, with the same PAW files. A threshold shift is the vacuum step of a blank, which is the same stack with a layer of HfO₂, less this stack's.", "check_against_measurements": "This method missed its check: for six elements, differences between mean shifts were 0.32 V off, where 0.25 was allowed and predicting no change gives 0.44. That supports a large change's direction, and not its size. The other quantities are unchecked. No measured shift was compared for Ga. No measured shift was compared for Zr.", "limits": "There is no silicon channel, gate metal or fixed charge, and the layer was put at the interface by hand. The potentials have no explicit long-range electrostatics. PET-MAD's energies favour large dipoles more than r²SCAN's do, so it probably exaggerates differences between layers. The slab's free faces can set its gap. The melt's height is fixed by an assumed volume for each oxide, which the added thickness mostly repeats.", "note": "This is one small glass. Its step scatters from glass to glass by 0.6 to 1.2 V, depending on the layer, so only the mean of many is a prediction. A state's shares are as the DFT code divides it among the atoms, and another division would give other shares.", "zero_of_the_shifts": "The blank only adds HfO₂ to HfO₂, which should shift nothing, yet its vacuum step lies 0.26 ± 0.05 V from that of the stack with no layer, for an unknown cause. So the zero of these shifts is unsure by about that much, and those from the blank were mostly more negative than the measured ones.", "threshold_shift_of_all_cells_V": {"mean": 0.006, "standard_error": 0.062, "cells": 125, "mean_from_the_stack_with_no_layer": 0.278}, "r2SCAN": {"vacuum_step_hafnia_less_silica_eV": -1.793, "slab_gap_eV": 4.264, "highest_filled_state_shares": {"Si": 0.03, "O": 0.94, "Hf": 0.0, "Zr": 0.01, "Ga": 0.01}, "lowest_empty_state_shares": {"Si": 0.0, "O": 0.39, "Hf": 0.61, "Zr": 0.0, "Ga": 0.0}, "threshold_shift_V": -0.002, "largest_force_left_eV_per_angstrom": 0.062, "dopants": {"Ga": {"effective_coordination_number": 3.9, "oxygen_bond_angstrom": 1.853, "share_of_its_oxygens_on_Si": 0.33, "share_of_its_oxygens_on_Hf": 0.53}, "Zr": {"effective_coordination_number": 5.5, "oxygen_bond_angstrom": 2.117, "share_of_its_oxygens_on_Si": 0.09, "share_of_its_oxygens_on_Hf": 0.78}}, "Si_O_Si_bridges": 45, "oxygens_on_one_Si": 6, "O_O_bonds": 0}, "structure_from_the_learned_potentials": {"cell_angstrom": [10.5, 10.5, 29.0], "elements": "Si O O Si O O Si O O O O O O O O O O O Si Si O Si O O O O Si Si O O Si O O Si Si O Si O Si Si O O O O Si Si O O O O O O O Si Si O O O Si Si Si O O Si O O O Si O O O Si O O O O Hf O O O O Hf O O O O Hf O O O O O O Hf O Hf O O Hf O O O O Hf Hf Hf Hf Hf O Hf Hf Hf Hf O Hf Hf Hf O Hf O O O O Hf O Hf O O O O O O O O O O Hf O O Hf O Hf O O O Zr O Ga Ga Zr O O O O O Ga O Zr Zr Ga O O O O O O", "tags": "0010011010001101100100001001101110110010011110000110110111001001011101011112112111121122221212222122122211212111212211221112211122121222112221121111111111111111111111", "positions_angstrom": [[9.808, 4.388, 6.209], [6.827, 3.411, 8.002], [10.231, 7.196, 12.04], [0.954, 9.727, 6.656], [6.502, 7.398, 5.66], [4.647, 6.647, 10.268], [2.956, 4.47, 9.319], [2.878, 5.903, 8.565], [8.781, 7.757, 9.922], [0.759, 0.532, 5.67], [5.803, 4.938, 6.212], [9.678, 7.114, 7.664], [4.211, 5.638, 13.013], [5.035, 1.005, 12.341], [9.866, 4.404, 7.823], [3.193, 8.491, 9.272], [10.341, 1.093, 12.014], [4.779, 7.23, 7.497], [6.358, 0.833, 6.644], [9.005, 0.483, 11.378], [8.28, 4.0, 5.814], [10.03, 7.358, 6.101], [0.396, 3.266, 5.716], [7.738, 0.859, 7.543], [6.458, 4.641, 10.378], [0.888, 8.255, 5.975], [6.811, 3.658, 6.406], [9.926, 8.329, 10.952], [2.988, 9.884, 11.689], [4.859, 0.7, 7.36], [0.105, 4.001, 9.174], [2.616, 7.262, 11.698], [6.24, 3.3, 12.552], [3.263, 0.778, 7.794], [5.861, 3.522, 9.32], [3.06, 4.7, 10.913], [3.914, 7.117, 8.84], [10.159, 9.804, 7.678], [6.232, 1.898, 11.734], [6.037, 6.415, 6.855], [4.265, 3.652, 8.821], [0.89, 1.314, 14.401], [5.963, 2.122, 10.149], [1.647, 3.638, 8.905], [3.7, 6.085, 11.538], [0.844, 1.93, 6.521], [7.196, 6.24, 8.014], [6.655, 10.052, 5.663], [10.175, 5.834, 5.534], [2.411, 1.84, 12.314], [0.078, 5.14, 10.39], [2.39, 1.992, 7.084], [0.808, 9.1, 10.362], [3.484, 0.657, 12.558], [7.415, 8.677, 6.057], [9.054, 9.416, 11.902], [9.871, 2.925, 10.176], [2.88, 0.539, 9.412], [9.21, 0.554, 8.19], [8.287, 7.394, 8.432], [0.888, 1.947, 12.911], [6.299, 2.237, 5.799], [8.869, 8.301, 5.413], [2.417, 9.593, 10.165], [10.222, 1.77, 7.721], [8.56, 4.248, 12.029], [7.644, 1.139, 11.929], [6.994, 4.638, 11.946], [7.6, 8.695, 7.7], [9.003, 0.375, 9.769], [2.43, 9.941, 7.324], [10.0, 4.004, 11.445], [6.475, 7.644, 18.42], [4.714, 5.483, 17.709], [6.131, 5.551, 20.005], [6.142, 9.054, 23.576], [2.61, 9.631, 17.971], [2.697, 0.189, 19.88], [2.644, 9.057, 23.578], [7.483, 2.962, 18.448], [6.374, 2.168, 16.041], [7.98, 1.358, 19.448], [6.216, 5.116, 15.428], [4.389, 6.651, 21.573], [2.628, 5.756, 19.585], [3.934, 3.437, 15.987], [4.387, 2.654, 23.15], [9.64, 6.615, 23.534], [0.891, 9.376, 21.764], [2.64, 3.802, 23.587], [0.659, 8.841, 13.915], [6.138, 1.361, 23.52], [2.721, 2.823, 19.686], [2.641, 10.491, 22.044], [0.883, 1.406, 21.565], [6.143, 10.492, 22.048], [4.386, 1.401, 21.564], [7.84, 5.304, 17.716], [9.642, 10.496, 22.05], [9.642, 9.059, 23.582], [9.954, 8.586, 16.336], [4.392, 9.374, 21.758], [7.891, 1.405, 21.568], [4.392, 7.908, 23.154], [1.003, 1.772, 19.414], [6.228, 4.03, 17.169], [0.888, 2.654, 23.154], [0.637, 6.797, 15.914], [6.135, 3.802, 23.577], [0.651, 6.596, 19.404], [4.57, 1.324, 15.813], [7.84, 6.486, 19.345], [7.893, 7.908, 23.155], [0.047, 5.846, 17.601], [6.139, 5.242, 22.053], [2.639, 5.243, 22.06], [4.315, 1.531, 19.477], [3.65, 0.929, 17.539], [0.891, 7.91, 23.159], [9.639, 1.363, 23.525], [9.34, 7.862, 19.291], [4.865, 3.116, 18.437], [6.115, 0.559, 19.865], [9.641, 5.245, 22.061], [7.894, 6.654, 21.572], [9.86, 9.494, 18.197], [9.629, 0.097, 19.955], [7.276, 7.912, 15.171], [7.891, 4.128, 21.767], [7.895, 9.376, 21.762], [1.197, 8.331, 18.614], [2.641, 6.615, 23.531], [1.822, 6.305, 14.332], [2.637, 1.36, 23.515], [0.89, 4.129, 21.772], [6.144, 6.612, 23.525], [5.766, 8.251, 16.546], [4.091, 8.332, 18.26], [4.386, 4.125, 21.762], [7.889, 2.656, 23.154], [9.638, 3.805, 23.587], [4.568, 6.661, 19.28], [9.598, 5.339, 19.933], [0.887, 6.656, 21.577], [9.073, 2.901, 16.312], [9.06, 8.811, 14.482], [3.443, 0.369, 14.202], [7.533, 6.102, 14.58], [1.659, 10.188, 14.734], [9.486, 3.916, 17.92], [9.69, 2.614, 19.536], [2.342, 5.582, 16.568], [4.454, 7.337, 15.472], [1.051, 3.3, 17.919], [0.451, 3.502, 12.666], [1.317, 7.321, 12.906], [0.846, 0.376, 17.945], [2.961, 4.079, 17.841], [3.862, 5.566, 15.006], [8.104, 1.37, 16.105], [2.184, 9.167, 16.116], [8.506, 0.087, 14.866], [6.955, 5.969, 12.834], [5.5, 10.112, 16.14], [9.433, 6.453, 14.856], [8.322, 0.3, 17.69]]}, "structure_after_r2SCAN": {"cell_angstrom": [10.5, 10.5, 29.0], "elements": "Si O O Si O O Si O O O O O O O O O O O Si Si O Si O O O O Si Si O O Si O O Si Si O Si O Si Si O O O O Si Si O O O O O O O Si Si O O O Si Si Si O O Si O O O Si O O O Si O O O O Hf O O O O Hf O O O O Hf O O O O O O Hf O Hf O O Hf O O O O Hf Hf Hf Hf Hf O Hf Hf Hf Hf O Hf Hf Hf O Hf O O O O Hf O Hf O O O O O O O O O O Hf O O Hf O Hf O O O Zr O Ga Ga Zr O O O O O Ga O Zr Zr Ga O O O O O O", "tags": "0010011010001101100100001001101110110010011110000110110111001001011101011112112111121122221212222122122211212111212211221112211122121222112221121111111111111111111111", "positions_angstrom": [[9.808, 4.388, 6.209], [6.827, 3.411, 8.002], [10.199, 7.216, 11.955], [0.954, 9.727, 6.656], [6.502, 7.398, 5.66], [4.683, 6.655, 10.229], [2.953, 4.465, 9.307], [2.878, 5.903, 8.565], [8.748, 7.792, 9.908], [0.759, 0.532, 5.67], [5.803, 4.938, 6.212], [9.678, 7.114, 7.664], [4.276, 5.701, 12.921], [5.013, 1.047, 12.352], [9.866, 4.404, 7.823], [3.195, 8.499, 9.237], [10.323, 1.106, 11.998], [4.779, 7.23, 7.497], [6.358, 0.833, 6.644], [8.981, 0.52, 11.364], [8.28, 4.0, 5.814], [10.03, 7.358, 6.101], [0.396, 3.266, 5.716], [7.738, 0.859, 7.543], [6.466, 4.64, 10.324], [0.888, 8.255, 5.975], [6.811, 3.658, 6.406], [9.916, 8.365, 10.891], [2.997, 9.87, 11.634], [4.859, 0.7, 7.36], [0.102, 4.001, 9.172], [2.603, 7.254, 11.554], [6.205, 3.342, 12.504], [3.263, 0.778, 7.794], [5.852, 3.515, 9.301], [3.082, 4.694, 10.896], [3.914, 7.117, 8.84], [10.159, 9.804, 7.678], [6.208, 1.929, 11.711], [6.037, 6.415, 6.855], [4.265, 3.652, 8.821], [0.894, 1.344, 14.366], [5.931, 2.114, 10.128], [1.642, 3.634, 8.906], [3.715, 6.099, 11.472], [0.844, 1.93, 6.521], [7.196, 6.24, 8.014], [6.655, 10.052, 5.663], [10.175, 5.834, 5.534], [2.387, 1.842, 12.239], [0.067, 5.143, 10.383], [2.39, 1.992, 7.084], [0.795, 9.132, 10.312], [3.458, 0.657, 12.484], [7.415, 8.677, 6.057], [9.027, 9.439, 11.856], [9.858, 2.928, 10.166], [2.881, 0.552, 9.402], [9.21, 0.554, 8.19], [8.287, 7.394, 8.432], [0.878, 1.969, 12.876], [6.299, 2.237, 5.799], [8.869, 8.301, 5.413], [2.411, 9.594, 10.119], [10.222, 1.77, 7.721], [8.539, 4.208, 12.031], [7.621, 1.175, 11.903], [6.988, 4.66, 11.886], [7.6, 8.695, 7.7], [8.993, 0.382, 9.763], [2.43, 9.941, 7.324], [9.979, 4.011, 11.433], [6.441, 7.679, 18.145], [4.672, 5.494, 17.404], [6.081, 5.554, 19.675], [6.078, 9.07, 23.247], [2.561, 9.614, 17.69], [2.629, 0.18, 19.567], [2.579, 9.073, 23.249], [7.453, 3.008, 18.152], [6.363, 2.257, 15.726], [7.923, 1.382, 19.119], [6.181, 5.208, 15.209], [4.324, 6.667, 21.244], [2.586, 5.744, 19.314], [3.874, 3.474, 15.726], [4.322, 2.67, 22.82], [9.576, 6.631, 23.205], [0.826, 9.392, 21.435], [2.576, 3.818, 23.258], [0.646, 8.908, 13.672], [6.073, 1.377, 23.191], [2.667, 2.815, 19.382], [2.576, 10.507, 21.715], [0.818, 1.422, 21.236], [6.078, 10.508, 21.718], [4.322, 1.417, 21.235], [7.822, 5.341, 17.394], [9.577, 10.512, 21.721], [9.578, 9.075, 23.253], [9.904, 8.683, 16.065], [4.327, 9.39, 21.429], [7.826, 1.421, 21.239], [4.328, 7.924, 22.825], [0.941, 1.773, 19.082], [6.203, 4.061, 16.896], [0.823, 2.67, 22.825], [0.694, 6.938, 15.72], [6.071, 3.818, 23.248], [0.593, 6.596, 19.095], [4.546, 1.408, 15.56], [7.796, 6.502, 19.031], [7.829, 7.924, 22.826], [0.002, 5.866, 17.308], [6.074, 5.258, 21.724], [2.575, 5.259, 21.731], [4.255, 1.522, 19.154], [3.566, 0.914, 17.228], [0.827, 7.926, 22.83], [9.574, 1.379, 23.196], [9.299, 7.87, 18.99], [4.821, 3.093, 18.116], [6.057, 0.579, 19.537], [9.576, 5.261, 21.732], [7.829, 6.67, 21.243], [9.798, 9.514, 17.898], [9.572, 0.13, 19.637], [7.25, 7.984, 14.94], [7.827, 4.144, 21.438], [7.83, 9.392, 21.433], [1.146, 8.324, 18.319], [2.576, 6.631, 23.202], [1.837, 6.354, 14.171], [2.572, 1.376, 23.186], [0.825, 4.145, 21.443], [6.079, 6.628, 23.196], [5.777, 8.365, 16.301], [4.067, 8.376, 18.02], [4.321, 4.141, 21.433], [7.824, 2.672, 22.825], [9.573, 3.821, 23.258], [4.518, 6.669, 18.975], [9.538, 5.34, 19.615], [0.822, 6.672, 21.248], [9.042, 2.925, 15.997], [9.032, 8.833, 14.186], [3.38, 0.336, 14.112], [7.558, 6.17, 14.419], [1.601, 10.174, 14.61], [9.454, 3.937, 17.597], [9.642, 2.624, 19.201], [2.335, 5.68, 16.412], [4.431, 7.474, 15.274], [1.007, 3.298, 17.6], [0.447, 3.52, 12.644], [1.313, 7.351, 12.756], [0.806, 0.369, 17.618], [2.904, 4.085, 17.578], [3.883, 5.663, 14.89], [8.063, 1.4, 15.768], [2.061, 8.958, 15.883], [8.467, 0.121, 14.542], [6.989, 6.046, 12.673], [5.522, 10.228, 15.925], [9.437, 6.572, 14.646], [8.268, 0.33, 17.369]]}, "run_times": ["melt and quench of 2 cells with the learned potential PET-MAD, 64 runs (166 atoms): 2,154 to 4,766 s each on 4 vCPUs (AMD EPYC, Intel Xeon).", "r²SCAN relaxation, 128 runs (166 atoms): 99 to 749 s each on 16 vCPUs (AMD EPYC, Intel Xeon).", "HSE06 single point, 4 runs (166 atoms): 464 to 892 s each on 16 vCPUs (AMD EPYC, Intel Xeon)."]}